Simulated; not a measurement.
{"material": "amorphous SiO₂/largely crystalline HfO₂ with an oxide layer of 50% Ba and 50% Y, at 3.6×10¹⁴ cations/cm²", "family": "thinner and thicker dipole layers between amorphous silica and largely crystalline hafnia", "design": {"dopant": "Y", "codopant": "Ba", "share": 50, "cations": 4}, "added_cations_1e14_per_cm2": {"Ba": 1.81, "Y": 1.81}, "method": "Learned potentials made this structure. NEP89 quenched the two films, and PET-MAD relaxed them, and then, with every mass set to 25 u, melted the middle of the stack at 5000 K, held it at 3200 K for 4.5 ps, cooled it to 1400 K in 9 ps and then to 100 K, and relaxed it. r²SCAN at 500 eV (PAW, Γ point, dipole correction) then relaxed it for up to 12 steps, towards 0.12 eV/Å. Atoms tagged 0 stayed where the potentials put them, and those tagged 2 moved as one body. The undoped stacks' and crystalline oxides' values were calculated beforehand in the DFT code, with the same PAW files. A threshold shift is the vacuum step of a blank, which is the same stack with a layer of HfO₂, less this stack's. The blank's layer has as many cations as this one. What HSE06 adds to the blank is taken from a blank with eight. No cell was tested for whether bonds still join the silica to the hafnia.", "check_against_measurements": "At this dose the method failed its check. With La, Al and Y, mean shifts from the blank were 0.165 V off, where predicting no shift gives 0.166, though the three came out in the measured order. From the stack with no layer, which wasn't the check's zero, they were 0.05 V off. The measured values were interpolated or scaled from other doses, and the other elements and quantities are unchecked at this one. No measured shift was compared for Ba. Measured with Y alone, in other stacks: −0.14 V for 0.1 nm of its oxide, and −0.22 V for 0.7 nm (Zheng et al., IEEE Transactions on Electron Devices, 2022).", "limits": "There is no silicon channel, gate metal or fixed charge, and the layer was put at the interface by hand. The potentials have no explicit long-range electrostatics. PET-MAD's energies favour large dipoles more than r²SCAN's do, so it probably exaggerates differences between layers. The slab's free faces can set its gap. The melt's height is fixed by an assumed volume for each oxide, which the added thickness mostly repeats.", "note": "This is one small glass. Its step scatters from glass to glass by 0.6 to 1.2 V, depending on the layer, so only the mean of many is a prediction. A state's shares are as the DFT code divides it among the atoms, and another division would give other shares.", "zero_of_the_shifts": "The blank only adds HfO₂ to HfO₂, which should shift nothing, yet its vacuum step lies 0.21 ± 0.05 V from that of the stack with no layer, for an unknown cause. So the zero of these shifts is unsure by about that much, and those from the blank were mostly more negative than the measured ones.", "threshold_shift_of_all_cells_V": {"mean": -0.535, "standard_error": 0.074, "cells": 128, "mean_from_the_stack_with_no_layer": -0.322}, "r2SCAN": {"vacuum_step_hafnia_less_silica_eV": -1.806, "slab_gap_eV": 3.839, "highest_filled_state_shares": {"Si": 0.05, "O": 0.95, "Hf": 0.0, "Y": 0.0, "Ba": 0.0}, "lowest_empty_state_shares": {"Si": 0.0, "O": 0.39, "Hf": 0.61, "Y": 0.0, "Ba": 0.0}, "threshold_shift_V": 0.468, "largest_force_left_eV_per_angstrom": 0.086, "dopants": {"Ba": {"effective_coordination_number": 6.1, "oxygen_bond_angstrom": 2.734, "share_of_its_oxygens_on_Si": 0.71, "share_of_its_oxygens_on_Hf": 0.57}, "Y": {"effective_coordination_number": 4.67, "oxygen_bond_angstrom": 2.211, "share_of_its_oxygens_on_Si": 0.45, "share_of_its_oxygens_on_Hf": 0.64}}, "Si_O_Si_bridges": 42, "oxygens_on_one_Si": 13, "O_O_bonds": 0}, "structure_from_the_learned_potentials": {"cell_angstrom": [10.5, 10.5, 28.0], "elements": "Si O O O O Si Si O O O Si O Si O O Si Si O Si Si O O O O O O O Si O O Si O O O O O O O Si O Si Si O O Si O Si O O O O Si O O O O Si O O O Si O O Si O O Si O O Si Si Si O O O O Hf O O Hf Hf O O O O O Hf O O O O O Hf O O O Hf O O O O O O Hf O O Hf Hf Hf O O O O O Hf O O Hf Hf Hf O O Hf O O Hf O O O O Hf Hf O O Hf O Hf O Hf Hf O Hf Hf O Y O Y O Ba O O O Ba", "tags": "111110100100100011010101010011010011110010011010100100100001111001011011112111211211121112121122212211112122121221111112222221212122112222122222111111111", "positions_angstrom": [[0.26, 4.42, 10.981], [8.418, 9.564, 12.451], [3.465, 9.603, 10.682], [9.579, 3.234, 10.424], [1.368, 4.916, 9.848], [1.683, 9.349, 5.863], [9.25, 6.732, 9.565], [3.358, 4.165, 8.458], [4.925, 0.256, 5.62], [8.304, 7.04, 13.093], [9.61, 0.079, 6.047], [5.833, 0.377, 8.087], [4.564, 4.521, 13.802], [0.012, 7.313, 8.739], [5.95, 8.423, 5.291], [5.747, 9.278, 8.357], [8.235, 2.527, 9.924], [3.798, 5.116, 12.441], [7.364, 8.308, 6.135], [7.327, 3.671, 16.833], [2.105, 6.207, 7.706], [2.319, 7.246, 12.596], [8.967, 1.576, 5.869], [10.31, 0.733, 11.767], [4.511, 8.769, 7.412], [7.991, 0.992, 10.592], [7.072, 8.589, 7.718], [4.584, 9.181, 5.817], [8.418, 4.519, 13.597], [5.421, 3.317, 13.193], [1.116, 0.447, 8.168], [8.616, 3.391, 17.89], [8.209, 4.13, 6.559], [3.106, 8.949, 5.14], [0.021, 8.015, 12.071], [4.784, 7.622, 11.926], [6.87, 3.231, 10.43], [8.041, 1.551, 13.046], [8.014, 2.541, 6.791], [8.266, 6.064, 8.459], [8.906, 8.082, 12.048], [0.682, 6.831, 7.334], [0.907, 7.991, 6.256], [2.299, 0.921, 12.124], [8.747, 0.554, 11.965], [1.533, 2.036, 8.153], [0.905, 1.745, 12.436], [8.243, 2.182, 8.363], [3.495, 6.36, 10.132], [2.145, 10.183, 7.175], [6.48, 2.259, 6.383], [2.64, 0.478, 10.587], [10.131, 0.107, 7.604], [10.202, 5.732, 6.678], [3.54, 7.855, 18.557], [7.892, 6.78, 5.966], [8.597, 5.654, 6.91], [3.987, 2.076, 7.193], [8.492, 9.428, 5.727], [8.431, 7.812, 10.487], [3.529, 6.57, 11.783], [5.758, 8.858, 9.887], [1.105, 3.125, 11.68], [5.31, 1.259, 6.824], [0.48, 10.253, 5.169], [3.455, 1.721, 9.812], [3.064, 2.584, 8.391], [1.349, 0.039, 9.702], [5.501, 10.258, 12.165], [2.675, 5.5, 9.026], [4.906, 9.119, 11.249], [0.773, 6.812, 12.905], [5.904, 3.301, 17.608], [10.079, 4.192, 15.488], [2.045, 9.333, 21.047], [9.265, 0.424, 16.813], [9.178, 7.046, 18.762], [3.853, 5.293, 19.201], [9.044, 9.333, 21.045], [9.026, 2.863, 14.362], [3.786, 4.222, 17.139], [3.796, 9.007, 22.859], [4.348, 8.409, 15.508], [0.25, 6.988, 14.445], [7.308, 0.809, 18.917], [2.041, 1.36, 20.845], [8.908, 6.056, 14.935], [0.236, 5.342, 19.253], [5.876, 8.173, 17.585], [5.544, 4.081, 21.045], [7.28, 5.86, 19.156], [9.045, 4.085, 21.049], [4.049, 9.312, 17.239], [7.328, 5.135, 16.138], [3.794, 1.314, 22.799], [0.293, 6.566, 22.81], [3.796, 10.446, 21.329], [7.676, 7.809, 15.535], [7.295, 6.565, 22.805], [2.046, 4.085, 21.044], [1.968, 5.135, 17.271], [7.606, 2.536, 15.701], [2.309, 10.378, 17.038], [2.025, 1.093, 18.621], [0.297, 3.755, 22.858], [0.604, 2.483, 18.04], [5.544, 7.86, 22.435], [0.294, 10.448, 21.33], [1.972, 6.615, 18.785], [7.293, 3.755, 22.86], [0.356, 1.816, 13.969], [0.294, 9.008, 22.858], [9.042, 1.361, 20.848], [3.514, 2.5, 18.174], [5.818, 7.045, 15.619], [9.544, 5.588, 10.622], [5.509, 5.82, 14.107], [9.277, 1.389, 18.514], [0.016, 4.367, 17.409], [9.044, 7.861, 22.436], [9.046, 6.612, 20.851], [3.796, 6.565, 22.807], [5.544, 2.609, 22.435], [5.542, 1.36, 20.849], [0.294, 1.315, 22.802], [5.458, 6.627, 18.785], [7.293, 9.006, 22.86], [3.87, 0.148, 19.201], [5.542, 6.608, 20.852], [5.426, 0.309, 17.068], [9.044, 2.61, 22.434], [2.043, 7.862, 22.439], [0.287, 0.225, 19.247], [0.55, 7.877, 18.56], [0.295, 5.2, 21.336], [5.545, 9.331, 21.043], [3.795, 5.198, 21.334], [7.295, 1.314, 22.806], [5.399, 1.522, 18.64], [7.295, 5.197, 21.333], [2.043, 6.612, 20.854], [2.045, 2.61, 22.431], [7.296, 10.448, 21.332], [3.794, 3.756, 22.859], [7.438, 9.686, 16.917], [0.564, 5.308, 12.415], [6.023, 1.804, 11.904], [9.562, 6.175, 16.987], [0.555, 9.704, 15.301], [4.946, 5.834, 16.976], [3.764, 4.074, 15.144], [8.305, 8.695, 18.504], [6.856, 5.488, 11.655]]}, "structure_after_r2SCAN": {"cell_angstrom": [10.5, 10.5, 28.0], "elements": "Si O O O O Si Si O O O Si O Si O O Si Si O Si Si O O O O O O O Si O O Si O O O O O O O Si O Si Si O O Si O Si O O O O Si O O O O Si O O O Si O O Si O O Si O O Si Si Si O O O O Hf O O Hf Hf O O O O O Hf O O O O O Hf O O O Hf O O O O O O Hf O O Hf Hf Hf O O O O O Hf O O Hf Hf Hf O O Hf O O Hf O O O O Hf Hf O O Hf O Hf O Hf Hf O Hf Hf O Y O Y O Ba O O O Ba", "tags": "111110100100100011010101010011010011110010011010100100100001111001011011112111211211121112121122212211112122121221111112222221212122112222122222111111111", "positions_angstrom": [[0.282, 4.477, 10.992], [8.445, 9.632, 12.413], [3.523, 9.666, 10.679], [9.662, 3.28, 10.341], [1.38, 4.895, 9.829], [1.683, 9.349, 5.863], [9.247, 6.749, 9.553], [3.358, 4.165, 8.458], [4.925, 0.256, 5.62], [8.404, 7.115, 13.018], [9.61, 0.079, 6.047], [5.833, 0.377, 8.087], [4.782, 4.775, 13.818], [0.012, 7.313, 8.739], [5.95, 8.423, 5.291], [5.747, 9.278, 8.357], [8.303, 2.566, 9.915], [3.917, 5.288, 12.499], [7.364, 8.308, 6.135], [7.66, 4.019, 16.809], [2.105, 6.207, 7.706], [2.426, 7.445, 12.494], [8.967, 1.576, 5.869], [10.415, 0.762, 11.841], [4.511, 8.769, 7.412], [8.095, 1.067, 10.65], [7.072, 8.589, 7.718], [4.584, 9.181, 5.817], [8.667, 4.575, 13.527], [5.62, 3.553, 13.211], [1.116, 0.447, 8.168], [8.962, 3.812, 17.854], [8.209, 4.13, 6.559], [3.106, 8.949, 5.14], [0.077, 8.129, 11.915], [4.881, 7.717, 11.892], [6.948, 3.263, 10.468], [8.203, 1.63, 13.13], [8.014, 2.541, 6.791], [8.266, 6.064, 8.459], [8.966, 8.18, 11.966], [0.682, 6.831, 7.334], [0.907, 7.991, 6.256], [2.397, 1.032, 12.099], [8.853, 0.624, 12.014], [1.533, 2.036, 8.153], [1.002, 1.781, 12.508], [8.243, 2.182, 8.363], [3.522, 6.372, 10.115], [2.145, 10.183, 7.175], [6.48, 2.259, 6.383], [2.675, 0.522, 10.574], [10.131, 0.107, 7.604], [10.202, 5.732, 6.678], [3.903, 8.326, 18.458], [7.892, 6.78, 5.966], [8.597, 5.654, 6.91], [3.987, 2.076, 7.193], [8.492, 9.428, 5.727], [8.438, 7.862, 10.438], [3.619, 6.685, 11.738], [5.814, 8.916, 9.893], [1.019, 3.214, 11.836], [5.31, 1.259, 6.824], [0.48, 10.253, 5.169], [3.469, 1.754, 9.794], [3.064, 2.584, 8.391], [1.376, 0.053, 9.708], [5.57, 10.369, 12.158], [2.675, 5.5, 9.026], [4.974, 9.225, 11.245], [0.892, 6.997, 12.775], [6.25, 3.755, 17.634], [10.353, 4.394, 15.421], [2.414, 9.875, 20.935], [9.579, 0.896, 16.72], [9.516, 7.42, 18.585], [4.213, 5.793, 19.097], [9.413, 9.875, 20.933], [9.29, 2.968, 14.397], [4.155, 4.668, 17.137], [4.164, 9.548, 22.747], [4.561, 8.836, 15.428], [0.411, 7.18, 14.324], [7.66, 1.179, 18.884], [2.41, 1.902, 20.733], [9.105, 6.2, 14.773], [0.596, 5.863, 19.134], [6.214, 8.664, 17.456], [5.913, 4.623, 20.933], [7.651, 6.372, 19.034], [9.414, 4.626, 20.937], [4.385, 9.804, 17.144], [7.635, 5.42, 16.027], [4.163, 1.856, 22.688], [0.662, 7.108, 22.698], [4.165, 10.987, 21.217], [7.901, 8.199, 15.392], [7.664, 7.106, 22.693], [2.414, 4.626, 20.932], [2.324, 5.58, 17.176], [7.848, 2.792, 15.76], [2.65, 10.84, 16.98], [2.378, 1.573, 18.526], [0.666, 4.297, 22.746], [0.946, 2.942, 17.987], [5.913, 8.402, 22.323], [0.662, 10.989, 21.218], [2.343, 7.066, 18.654], [7.662, 4.297, 22.748], [0.529, 1.837, 14.056], [0.662, 9.55, 22.746], [9.411, 1.903, 20.736], [3.875, 2.962, 18.159], [6.044, 7.502, 15.439], [9.54, 5.625, 10.638], [5.72, 6.09, 14.08], [9.618, 1.823, 18.425], [0.386, 4.778, 17.268], [9.413, 8.403, 22.324], [9.414, 7.154, 20.739], [4.165, 7.106, 22.695], [5.913, 3.151, 22.323], [5.911, 1.902, 20.737], [0.663, 1.856, 22.69], [5.812, 7.137, 18.652], [7.662, 9.548, 22.748], [4.236, 0.608, 19.105], [5.911, 7.15, 20.74], [5.778, 0.778, 16.957], [9.413, 3.151, 22.322], [2.412, 8.404, 22.327], [0.648, 0.673, 19.142], [0.961, 8.272, 18.098], [0.664, 5.741, 21.224], [5.914, 9.873, 20.931], [4.164, 5.74, 21.222], [7.664, 1.855, 22.694], [5.764, 1.952, 18.556], [7.664, 5.738, 21.221], [2.412, 7.154, 20.742], [2.414, 3.151, 22.319], [7.665, 10.989, 21.22], [4.163, 4.297, 22.747], [7.758, 10.134, 16.737], [0.708, 5.489, 12.316], [6.159, 1.916, 12.024], [9.828, 6.496, 16.834], [0.756, 9.584, 15.742], [5.327, 6.282, 16.878], [4.029, 4.364, 15.19], [8.801, 9.12, 18.222], [6.937, 5.554, 11.591]]}, "run_times": ["melt and quench of 2 cells with the learned potential PET-MAD, 64 runs (153 atoms): 1,870 to 5,090 s each on 4 vCPUs (AMD EPYC, Intel Xeon).", "r²SCAN relaxation, 128 runs (153 atoms): 103 to 1,250 s each on 16 vCPUs (AMD EPYC, Intel Xeon).", "HSE06 single point, 4 runs (153 atoms): 381 to 768 s each on 16 vCPUs (AMD EPYC, Intel Xeon)."]}